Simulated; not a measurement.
{"formula": "Sr5In2P6", "space_group": "Pbam", "property": "electric field gradients and quadrupole couplings", "method": {"name": "r²SCAN+rVV10", "program": "dft", "known_error": "In our tests on 74 crystals, 83 quadrupole couplings of various elements lay typically 10% from the measured ones, and within 25% four times in five, though small ones can be far off."}, "notes": ["The gradients are for atoms at rest. Vzz is the tensor's principal value of largest size. A coupling is the size of eQVzz/h, for the isotope's tabulated quadrupole moment Q (Stone, IAEA, INDC(NDS)-0833, 2021). A site's number counts its element's sites in the structure's order.", "Spin–orbit coupling is left out, which can move the gradients at and beside In. In our tests it moved some heavy elements' by next to nothing, and Bi's in Bi₂Se₃ by over half."], "caution": "Some of these results are doubtful; see the notes after them.", "values": {"sites": {"Sr1": {"Vzz_1e21_V_per_m2": 2.22, "asymmetry": 0.42, "isotope": "87Sr", "quadrupole_coupling_size_MHz": 16.4, "highest_NQR_line_MHz": 2.69}, "Sr2": {"Vzz_1e21_V_per_m2": 1.76, "asymmetry": 0.91, "isotope": "87Sr", "quadrupole_coupling_size_MHz": 13.0, "highest_NQR_line_MHz": 2.01}, "Sr3": {"Vzz_1e21_V_per_m2": 4.06, "asymmetry": 0.32, "isotope": "87Sr", "quadrupole_coupling_size_MHz": 30.0, "highest_NQR_line_MHz": 4.95}, "In": {"Vzz_1e21_V_per_m2": 13.7, "asymmetry": 0.06, "Vzz_axis": "towards a neighbouring P", "isotope": "115In", "quadrupole_coupling_size_MHz": 256, "highest_NQR_line_MHz": 42.7}, "P1": {"Vzz_1e21_V_per_m2": -7.96, "asymmetry": 0.62}, "P2": {"Vzz_1e21_V_per_m2": 10.9, "asymmetry": 0.73}, "P3": {"Vzz_1e21_V_per_m2": 6.57, "asymmetry": 0.37}}}, "structure": {"cell": {"a": 11.792, "b": 13.554, "c": 4.27}, "sites": [["Sr", "2a", 0, 0, 0], ["Sr", "4g", 0.0846, 0.2558, 0], ["Sr", "4g", 0.1776, 0.5131, 0], ["In", "4h", 0.1727, 0.7152, 0.5], ["P", "4g", 0.1617, 0.8202, 0], ["P", "4h", 0.0157, 0.4174, 0.5], ["P", "4h", 0.1546, 0.1015, 0.5]], "relaxed_in": "r²SCAN+rVV10", "starting_structure": "a guess, made by putting other elements into another crystal's structure, and relaxing or resizing it with learned potentials"}, "ground_state": {"method": "r²SCAN+rVV10", "program": "dft", "energy_above_hull_meV_per_atom": 0, "magnetic_order": "none"}, "notes_on_the_results": {"notes": ["Among the atoms of In, Vzz lies along 2 different directions.", "By Löwdin's projections, In's p orbital along the axis of Vzz holds 0.56 electrons, and the two across it 0.62 each on average. These counts move charge from anions to cations, so they compare only between sites with like neighbours, and to about 0.03 electron. In our tests an imbalance of under 0.2 electron followed the gradient poorly.", "Where the asymmetry is near 1, Vzz's sign and axis say little.", "The remaining notes are on the crystal's structure and ground state.", "At its size, the gap in r²SCAN+rVV10 is typically 20 to 40% too narrow, by our tests, and can be under half the real one."]}, "run_times": {"this_property": ["r²SCAN+rVV10 single point with electric field gradients (26 atoms, 72 k-points): 19 s on 16 vCPUs (AMD EPYC).", "r²SCAN+rVV10 single point (26 atoms, 72 k-points): 39 s on 16 vCPUs (AMD EPYC).", "Together these used 15 vCPU-minutes."]}}